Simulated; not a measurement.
{"series": "Wet etching of SiF₃–OAs(OH)₂, with 3 further water molecules", "what_changes": "the etchant", "about": "These values are gathered from the members' own records, and the series may have further members that aren't given here. A pair of members is compared in the methods that have both. The methods disagree on it if two put it in opposite orders, each by more than any stated margin, and it's otherwise too close to tell if one is within that margin. Signs are counted likewise. A percentage is null where the mean size is within the margin. Agreement between methods doesn't show that they're right.", "quantities": [{"quantity": "the free-energy barrier at 25 °C, in kJ/mol, as the largest rise from the separate reactants, their complex or an intermediate", "methods_and_checks": ["Each cluster is a free molecule, whose name gives the bond that breaks after a dash, or as atoms 1 and 2 of its SMILES, and one step's rate isn't a film's etch rate. The functionals' values are def2-TZVPD single points by PySCF 2.15.1, in SMD water unless another continuum is named, on B3LYP-D4's structures, which a learned potential proposed, and with B3LYP-D4's vibrations. Any CCSD(T) is Psi4 1.11's DLPNO, with MP2's correction to the basis limit and ωB97M-V's solvation. The separate reactants are the cluster alone, and the etchant with its waters, each at 1 mol/L but for water, which is pure. Every method's barrier is along the path whose top is the lowest found by ωB97M-V, though it may start from a minimum beside that path, and every method's highest free energy is on that same path, which needn't be the lowest by the other methods. These calculations missed their check against measurements. ωB97M-V's barriers are 13 kJ/mol (17%) off on average for molecules in water, and order 49 of 53 clearly different pairs rightly, but its differences are about as far off as the measured ones are large. Against films' etch rates it's 27 kJ/mol (30%) off for Si, Ge and their compounds, and 44 (54%) too low for metals' oxides. It orders only 24 of 35 clear pairs of films rightly, and wrongly makes nitride faster than silica in dilute HF, and Ge slower than Si in H₂O₂.", {"for": ["OH⁻", "H₃O⁺ (hydrolysis)", "water, helped by H₃PO₄"], "about": "Water's own path also runs in such a bath, so a barrier above water's doesn't mean that this etchant slows the step."}, {"for": ["H₃O⁺ (hydrolysis)"], "about": "H₃O⁺ has to stay beside the bond, and one of its own few waters attacks, so its barrier is probably higher than in a bath. "}, {"for": ["HF with H₃O⁺"], "about": "The etchant's parts start together, and the cost of bringing them together from a dilute bath is left out."}], "members": [{"member": "water", "note": "Associative.", "ωB97M-V": 26.0, "PBE0-D3(BJ)": 25.9, "r²SCAN-D4": 22.1, "LC-ωPBE-D3(BJ)": 27.9, "ωB97M-V in C-PCM": 28.8}, {"member": "OH⁻", "note": "Associative.", "ωB97M-V": 65.4, "PBE0-D3(BJ)": 60.6, "r²SCAN-D4": 53.9, "LC-ωPBE-D3(BJ)": 60.9, "ωB97M-V in C-PCM": 71.9}, {"member": "H₃O⁺ (hydrolysis)", "note": "Associative.", "PBE0-D3(BJ)": 52.7, "r²SCAN-D4": 47.7, "LC-ωPBE-D3(BJ)": 56.6, "ωB97M-V in C-PCM": 73.3}, {"member": "HF", "note": "Associative. Its record lists a doubt.", "ωB97M-V": 43.1, "PBE0-D3(BJ)": 42.0, "r²SCAN-D4": 33.6, "LC-ωPBE-D3(BJ)": 45.4, "ωB97M-V in C-PCM": 46.5}, {"member": "F⁻", "note": "Associative.", "ωB97M-V": 39.9, "PBE0-D3(BJ)": 36.2, "r²SCAN-D4": 26.0, "LC-ωPBE-D3(BJ)": 33.7, "ωB97M-V in C-PCM": 46.2}, {"member": "HF₂⁻", "note": "Associative.", "ωB97M-V": 39.7, "PBE0-D3(BJ)": 41.0, "r²SCAN-D4": 23.5, "LC-ωPBE-D3(BJ)": 41.4, "ωB97M-V in C-PCM": 29.3}, {"member": "HF with H₃O⁺", "note": "Associative. Its zero leaves out the coming together of HF and H₃O⁺ from a dilute bath, whose free energy is +21 kJ/mol by ωB97M-V at 1 mol/L, from three waters round each.", "ωB97M-V": 33.1, "PBE0-D3(BJ)": 33.3, "r²SCAN-D4": 27.9, "LC-ωPBE-D3(BJ)": 36.6, "ωB97M-V in C-PCM": 42.5}, {"member": "H₃PO₄", "note": "Associative. Its record lists a doubt.", "ωB97M-V": 45.2, "PBE0-D3(BJ)": 44.6, "r²SCAN-D4": 37.7, "LC-ωPBE-D3(BJ)": 43.4, "ωB97M-V in C-PCM": 52.0}, {"member": "water, helped by H₃PO₄", "note": "Associative.", "ωB97M-V": 40.0, "PBE0-D3(BJ)": 29.0, "r²SCAN-D4": 23.2, "LC-ωPBE-D3(BJ)": 29.7, "ωB97M-V in C-PCM": 49.3}]}, {"quantity": "the path's highest free energy above the separate reactants at 25 °C, in kJ/mol", "methods_and_checks": ["Each cluster is a free molecule, whose name gives the bond that breaks after a dash, or as atoms 1 and 2 of its SMILES, and one step's rate isn't a film's etch rate. The functionals' values are def2-TZVPD single points by PySCF 2.15.1, in SMD water unless another continuum is named, on B3LYP-D4's structures, which a learned potential proposed, and with B3LYP-D4's vibrations. Any CCSD(T) is Psi4 1.11's DLPNO, with MP2's correction to the basis limit and ωB97M-V's solvation. The separate reactants are the cluster alone, and the etchant with its waters, each at 1 mol/L but for water, which is pure. Every method's barrier is along the path whose top is the lowest found by ωB97M-V, though it may start from a minimum beside that path, and every method's highest free energy is on that same path, which needn't be the lowest by the other methods. These calculations missed their check against measurements. ωB97M-V's barriers are 13 kJ/mol (17%) off on average for molecules in water, and order 49 of 53 clearly different pairs rightly, but its differences are about as far off as the measured ones are large. Against films' etch rates it's 27 kJ/mol (30%) off for Si, Ge and their compounds, and 44 (54%) too low for metals' oxides. It orders only 24 of 35 clear pairs of films rightly, and wrongly makes nitride faster than silica in dilute HF, and Ge slower than Si in H₂O₂.", {"for": ["OH⁻", "H₃O⁺ (hydrolysis)", "water, helped by H₃PO₄"], "about": "Water's own path also runs in such a bath, so a barrier above water's doesn't mean that this etchant slows the step."}, {"for": ["H₃O⁺ (hydrolysis)"], "about": "H₃O⁺ has to stay beside the bond, and one of its own few waters attacks, so its barrier is probably higher than in a bath. "}, {"for": ["HF with H₃O⁺"], "about": "The etchant's parts start together, and the cost of bringing them together from a dilute bath is left out."}], "members": [{"member": "water", "ωB97M-V": 26.0, "PBE0-D3(BJ)": 25.9, "r²SCAN-D4": 21.4, "LC-ωPBE-D3(BJ)": 27.9, "ωB97M-V in C-PCM": 28.8}, {"member": "OH⁻", "ωB97M-V": -0.5, "PBE0-D3(BJ)": 0.9, "r²SCAN-D4": -5.7, "LC-ωPBE-D3(BJ)": 7.0, "ωB97M-V in C-PCM": -19.9}, {"member": "H₃O⁺ (hydrolysis)", "PBE0-D3(BJ)": 52.7, "r²SCAN-D4": 47.7, "LC-ωPBE-D3(BJ)": 56.6, "ωB97M-V in C-PCM": 73.3}, {"member": "HF", "ωB97M-V": 43.1, "PBE0-D3(BJ)": 42.0, "r²SCAN-D4": 33.6, "LC-ωPBE-D3(BJ)": 45.4, "ωB97M-V in C-PCM": 46.5}, {"member": "F⁻", "ωB97M-V": 22.2, "PBE0-D3(BJ)": 23.1, "r²SCAN-D4": 15.0, "LC-ωPBE-D3(BJ)": 27.2, "ωB97M-V in C-PCM": 11.8}, {"member": "HF₂⁻", "ωB97M-V": 39.7, "PBE0-D3(BJ)": 41.0, "r²SCAN-D4": 23.5, "LC-ωPBE-D3(BJ)": 41.4, "ωB97M-V in C-PCM": 29.3}, {"member": "HF with H₃O⁺", "ωB97M-V": 33.1, "PBE0-D3(BJ)": 33.3, "r²SCAN-D4": 27.9, "LC-ωPBE-D3(BJ)": 36.6, "ωB97M-V in C-PCM": 42.5}, {"member": "H₃PO₄", "ωB97M-V": 45.2, "PBE0-D3(BJ)": 44.6, "r²SCAN-D4": 37.7, "LC-ωPBE-D3(BJ)": 43.4, "ωB97M-V in C-PCM": 52.0}, {"member": "water, helped by H₃PO₄", "ωB97M-V": 40.0, "PBE0-D3(BJ)": 29.0, "r²SCAN-D4": 23.2, "LC-ωPBE-D3(BJ)": 29.7, "ωB97M-V in C-PCM": 49.3}]}, {"quantity": "the free energy of the whole reaction with the neutral reagent, between separate molecules with no explicit water at 25 °C, in kJ/mol", "methods_and_checks": ["Each cluster is a free molecule, whose name gives the bond that breaks after a dash, or as atoms 1 and 2 of its SMILES, and one step's rate isn't a film's etch rate. The functionals' values are def2-TZVPD single points by PySCF 2.15.1, in SMD water unless another continuum is named, on B3LYP-D4's structures, which a learned potential proposed, and with B3LYP-D4's vibrations. Any CCSD(T) is Psi4 1.11's DLPNO, with MP2's correction to the basis limit and ωB97M-V's solvation. The separate reactants are the cluster alone, and the etchant with its waters, each at 1 mol/L but for water, which is pure.", "Against eight measured equilibria, ωB97M-V's net reactions are 28 kJ/mol (109%) too favourable for the four in which HF replaces a borate's OH, and 6 (47%) off on average for the rest.", {"for": ["HF"], "about": "Against the NBS tables (Wagman et al., J. Phys. Chem. Ref. Data 11, Suppl. 2, 1982), ωB97M-V in SMD hydrates a lone HF 14 kJ/mol (43%) too weakly, and a water 4 kJ/mol (16%) too strongly, which by itself makes the side with HF too high."}], "members": [{"member": "water", "ωB97M-V": -2.4, "PBE0-D3(BJ)": -5.0, "r²SCAN-D4": -6.4, "LC-ωPBE-D3(BJ)": -3.2, "CCSD(T)": -4.2, "ωB97M-V in C-PCM": -5.2}, {"member": "HF", "ωB97M-V": -14.2, "PBE0-D3(BJ)": -15.7, "r²SCAN-D4": -21.1, "LC-ωPBE-D3(BJ)": -12.7, "CCSD(T)": -18.5, "ωB97M-V in C-PCM": -14.4}, {"member": "H₃PO₄", "ωB97M-V": 22.0, "PBE0-D3(BJ)": 19.0, "r²SCAN-D4": 18.5, "LC-ωPBE-D3(BJ)": 19.8, "CCSD(T)": 18.4, "ωB97M-V in C-PCM": 20.1}], "agreement": {"margin": 4.0, "all methods": {"on_each_member's_sign": {"agree": 2, "disagree": 0, "too_close_to_tell": 1}, "on_each_pair's_order": {"agree": 3, "disagree": 0}}, "PBE0-D3(BJ) against ωB97M-V": {"on_each_member's_sign": {"agree": 2, "disagree": 0, "too_close_to_tell": 1}, "on_each_pair's_order": {"agree": 3, "disagree": 0}, "mean_difference": -2.37, "mean_absolute_difference_as_percent_of_the_mean_size": 18.4, "mean_absolute_difference_in_changes_between_members_as_percent_of_their_mean_size": 4.1}, "r²SCAN-D4 against ωB97M-V": {"on_each_member's_sign": {"agree": 2, "disagree": 0, "too_close_to_tell": 1}, "on_each_pair's_order": {"agree": 3, "disagree": 0}, "mean_difference": -4.8, "mean_absolute_difference_as_percent_of_the_mean_size": 37.3, "mean_absolute_difference_in_changes_between_members_as_percent_of_their_mean_size": 9.4}, "LC-ωPBE-D3(BJ) against ωB97M-V": {"on_each_member's_sign": {"agree": 2, "disagree": 0, "too_close_to_tell": 1}, "on_each_pair's_order": {"agree": 3, "disagree": 0}, "mean_difference": -0.5, "mean_absolute_difference_as_percent_of_the_mean_size": 11.7, "mean_absolute_difference_in_changes_between_members_as_percent_of_their_mean_size": 10.2}, "CCSD(T) against ωB97M-V": {"on_each_member's_sign": {"agree": 2, "disagree": 0, "too_close_to_tell": 1}, "on_each_pair's_order": {"agree": 3, "disagree": 0}, "mean_difference": -3.23, "mean_absolute_difference_as_percent_of_the_mean_size": 25.1, "mean_absolute_difference_in_changes_between_members_as_percent_of_their_mean_size": 6.9}, "ωB97M-V in C-PCM against ωB97M-V": {"on_each_member's_sign": {"agree": 2, "disagree": 0, "too_close_to_tell": 1}, "on_each_pair's_order": {"agree": 3, "disagree": 0}, "mean_difference": -1.63, "mean_absolute_difference_as_percent_of_the_mean_size": 12.7, "mean_absolute_difference_in_changes_between_members_as_percent_of_their_mean_size": 7.2}}}]}